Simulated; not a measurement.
{"formula": "Hf2Co", "space_group": "I4/mcm", "property": "magnetic ground state among collinear orders", "method": {"name": "r²SCAN", "program": "dft", "known_error": "On metals of V to Ni other than oxides and halides in our tests, it told rightly whether a magnet has a net moment or is an antiferromagnet in 82 of 96, made strong magnets' net moments 14% too large on average, and gave moments to 13 of 22 that have no magnetic order. Its competing phases and elements may have used any of our builds. Put on one zero, their energies agreed within 0.13 meV per atom in nine of ten, but about one magnetic run in fifty ended in another state."}, "notes": ["The moments are spins alone, and a site's is that within a sphere whose radius is about 0.4 of its atom's shortest bond.", "The values with spin–orbit coupling rest on a further run, with no atom moved and the spins started along c. All the others leave it out.", "r²SCAN puts the magnetic metals Cr, Fe and Co too low in energy beside many of their compounds, so one that has been made can seem unstable, most of all where that element is among its competing phases.", "Plain r²SCAN's moments in the antiferromagnetic metals that we tested were about right where the measured ones are large, but 1 to 2 μB too high where those are about 2 μB or less. Plain r²SCAN also gives moments, small or large, to many metals that have no magnetic order."], "caution": "Some of these results are doubtful; see the notes after them.", "values": {"magnetic_order": "antiferromagnetic", "kind_of_order_is_decided_in_this_method": true, "net_moment_μB_per_formula_unit": 0.0, "site_moments_μB": {"Co": [0.74, -0.74]}, "with_spin_orbit": {"sizes_of_spin_moments_μB": {"Co": 0.73}}, "without_it_on_the_same_k_points": {"sizes_of_spin_moments_μB": {"Co": 0.74}}, "list_of_orders": [{"order": "the ground state's order (spins opposed in all of the Co–Co pairs at 2.76 Å and half at 4.40 Å)", "energy_meV_per_magnetic_atom": -23}, {"order": "spins opposed in all of the Co–Co pairs at 2.76 Å and none at 4.40 Å (0.4 μB on Co)", "energy_meV_per_magnetic_atom": -2.6}, {"order": "no moments", "energy_meV_per_magnetic_atom": 0}]}, "structure": {"cell": {"a": 6.236, "c": 5.531}, "sites": [["Hf", "8h", 0.1757, 0.6757, 0], ["Co", "4a", 0, 0, 0.25]], "relaxed_in": "r²SCAN", "starting_structure": "a calculated one from the Alexandria database"}, "ground_state": {"method": "r²SCAN", "program": "dft", "energy_above_hull_meV_per_atom": 63}, "notes_on_the_results": {"notes": ["By their coarse meshes of k-points, the list's energies can be several meV off.", "Spins are opposed in all of the Co–Co pairs at 2.77 Å.", "This is the lowest state found from nine collinear starts. The list's distances and energies, per Co, are from rougher runs with fewer k-points, on the structure relaxed from parallel spins. With the two compared states relaxed and with the full k-points, this state lies 23 meV per Co below the state without moments."]}}